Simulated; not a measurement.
{"property": "capture of carriers at a defect's level", "host": "β-Si₃N₄", "formula": "Si3N4", "space_group": "P6_3/m", "defect": "Ge on a site of Si next to a vacancy of N", "symbol": "Ge_Si–v_N", "level": "(0/-1)", "lies_on": "site 1 of N's 2 kinds (3 Si at a mean 1.73 Å in the crystal)", "series": ["Capture at the levels of Ge_Si–v_N in β-Si₃N₄", "Capture at the (0/-1) level of Ge_Si in β-Si₃N₄, alone and with a neighbouring defect", "Capture at the (0/-1) level of v_N in β-Si₃N₄, alone and with a neighbouring defect"], "method": "Every value is calculated by DFT, and not measured, in our plane-wave PAW DFT code. Each is under its method's name: the screened hybrid HSE06; DD-r²SCAN, which is r²SCAN with a share of 1/ε∞ = 0.248 of unscreened exact exchange; the middle-range hybrid HISS; or plain r²SCAN, whose gap is too narrow. The cell has 168 sites, on r²SCAN's lattice, with one mean-value k-point and smooth cutoffs centred on 480 eV (HSE06 and HISS) and 510 eV (DD-r²SCAN and r²SCAN). Each charge's start came from a search of many sites, shapes and spins in r²SCAN and HSE06, on an earlier build. HSE06 relaxed those starts. To find two states that a downhill path joins, one charge's structure is then given the other charge and relaxed. Each method relaxed both states at those spins, and followed each along the line through the minima, with closed shells kept unpolarised. Lower electronic states were searched for at both minima's structures, and not at the other points. The points take a looser SCF tolerance than the default, which moved a test's energy by under 0.2 meV. Where the carrier leaves its orbital on the defect, the difference of the two curves is extended as a straight line. Levels have Kumagai and Oba's correction (Phys. Rev. B 89, 195205), and count from that method's own band edges. The ions beyond the cell are added, as a second vibration that a point charge displaces, to the relaxation energies, Huang–Rhys factors, light, barriers and cross-sections. Cross-sections follow Alkauskas, Yan and Van de Walle (Phys. Rev. B 90, 075202), on each method's anharmonic curves. All take HSE06's electron–phonon coupling with the bands within 26 meV of the edge, uncorrected for the cell's charge, and a point charge's Sommerfeld factor at HSE06's harmonic mean mass. That analysis is by our own code. There is no spin–orbit coupling, dispersion term, vibrational entropy or narrowing of the gap by vibrations.", "lab_check": {"result": "This kind missed most of the marks that were set before it was compared with measurements. Only its levels passed. The figures are HSE06's, mostly for Si, Ge and GaN, and no gate oxide or silicon nitride was checked.", "levels": "Passed in HSE06 and DD-r²SCAN, and missed in the other two. 55 of 57 were found, and missed by 0.13 eV on average (10% of the gap), and by up to 0.67. DD-r²SCAN's missed by 0.13, HISS's by 0.18 and r²SCAN's by 0.28. Differences within a host missed by 0.14 eV, which is 90% of their mean size, though those over 0.2 eV had the right sign in 93% of pairs. The only three in oxides (Ga₂O₃ and ZnO) were all about 0.4 eV too shallow (34 to 71% of their depth). HSE06's gaps of GaN and AlN are 8% too narrow, and the other hybrids' 5 to 16% too wide. Oxides' gaps may be further off.", "relaxation_energies": "Missed. 20 were too large by 0.17 eV on average (53% of the measured mean), as an offset and not a factor, and the other hybrids' were larger still. In GaN about 0.07 eV of that comes from how the measured ones are defined. Changes within a host were good to 28%, and those over 0.1 eV had the right sign in 96% of pairs. Ten phonon energies were 37% too low, largely as they leave out the ions beyond the cell.", "light": "Missed. All 16 energies were too low, by 0.45 eV on average (17%; DD-r²SCAN's missed by 12% and HISS's by 11%) and by up to 1.3 in ZnO, though changes over 0.2 eV within a host all had the right sign. Ten widths in GaN were within 11% on average, but their order was unreliable.", "cross_sections": "Missed badly. 30 of 44 got a value. The 16 that release under three times their relaxation energy were off by a median factor of 10, and by up to 10⁵. The other 14 were off by a median factor of about 6,000, and by up to 10¹⁰ or more, nearly all too low, as were all 7 at attractive centres.", "barriers": "Missed. The cross-sections' own had a value for only 11, which missed by 0.02 eV on average, or as much as their size. Of the 16 classical barriers on the curves, 8 were under 0.1 eV, and the rest were 0.12 to 2.3 eV. So a high barrier or a small cross-section here doesn't show that the real capture is slow."}, "known_error": "A random sample, of 69 levels of 25 defects, was repeated in HSE06 in a cell about twice as large, at one k-point. In gaps over 2 eV the levels moved by 0.3% of the gap on average, the relaxation energies by 1.5% of their mean and the barriers by 5% of theirs. In narrower gaps those were 1.3%, 7% and 27%, the last mostly in a few cases. Cross-sections typically moved under twofold, but at worst by over 10⁵ (in Ge). By the later, fuller set of those repeats, about one in nine distances between the minima, and one in seven Huang–Rhys factors, moved by 10% or more. Searching 26 crossings in all coordinates changed their barriers by about 20% of their mean, and lowered 5 by over 0.1 eV. In a small cell, VASP's HSE06 repeated 172 sums of the two relaxation energies to 0.3% of their mean in the wider gaps, and to 0.5% in the narrower. In one more it ended in another electronic state, and was 55% higher. A barrier that rests on an extended curve is rough. Searching 61 defects again, with three times the random moves, found a lower state at 7 of their 183 stable charges (4%).", "definitions": "Q is the mass-weighted distance along the straight line from the higher charge's minimum (x = 0) to the lower's (x = 1). A charge's relaxation energy is its energy at the other's structure above its own minimum. Its phonon energy is from the cell's curvature along Q about that minimum, and its Huang–Rhys factor counts the phonons in its relaxation. A barrier on the curves is the least classical energy at which the two states meet, with the carrier at its band's edge. Tunnelling or a crossing off the line can make a real activation energy far lower, and a repulsive centre's field adds to it. Marcus's is (released − λ)²/4λ, for the mean relaxation energy λ, where the two are within twofold. A capture is inverted if it releases more than the final charge's relaxation energy. Light's energies are vertical ones, between the level and that band's edge. They're given where they lie in the gap and both charges keep the carrier on the defect, and don't show that it glows. A width is at half height, for a Gaussian. It takes one vibration along the line for all those in the cell, and so is narrower than they would give wherever soft and stiff ones both take part. A cross-section is for direct capture by many phonons alone, into one final structure, and is the coefficient over √(3kT/m), with the density-of-states mass. It leaves out capture through excited or hydrogen-like states, other vibrations, Auger capture and light, so a real one can be far larger. The carrier is taken to be in its band, though many oxides trap holes by themselves. A host's atom between the sites, with an empty site beside it, has sometimes just swung aside by about 1 Å, with its bonds whole. A small v is a vacancy.", "notes_with_values_in_HSE06_unless_they_name_another_method": ["Some of these results are doubtful; see the notes after them."], "band_gap_eV": {"HSE06": 5.77, "DD-r²SCAN": 6.95, "HISS": 6.62, "r²SCAN": 4.99}, "level_above_valence_band_eV": {"HSE06": 2.98, "DD-r²SCAN": 3.64, "HISS": 3.56, "r²SCAN": 2.43}, "distance_between_the_minima_u½Å": {"HSE06": 2.45, "DD-r²SCAN": 2.68, "HISS": 2.8, "r²SCAN": 2.46}, "longest_move_of_an_atom_Å": {"HSE06": 0.24, "DD-r²SCAN": 0.26, "HISS": 0.27, "r²SCAN": 0.24}, "part_of_each_relaxation_energy_from_ions_beyond_the_cell_eV": 0.21, "states": [{"charge": 0, "net_spin_μB": 1, "structure_in_HSE06": "One Ge lies 0.45 Å from a 4-fold site of Si, with 3 N at 1.90 to 1.95 Å. A 3-fold site of N is empty, 1.28 Å from the Ge.", "relaxation_energy_eV": {"HSE06": 1.06, "DD-r²SCAN": 1.16, "HISS": 1.22, "r²SCAN": 1.02}, "phonon_energy_meV": {"HSE06": 35, "DD-r²SCAN": 33, "HISS": 33, "r²SCAN": 34}, "Huang_Rhys_factor": {"HSE06": 26.0, "DD-r²SCAN": 30.0, "HISS": 32.0, "r²SCAN": 26.0}}, {"charge": -1, "net_spin_μB": 0, "structure_in_HSE06": "One Ge lies 0.69 Å from a 4-fold site of Si, with 3 N at 1.97 to 2.17 Å and 2 Si at 2.42 to 2.47 Å. A 3-fold site of N is empty, 1.05 Å from the Ge.", "relaxation_energy_eV": {"HSE06": 1.07, "DD-r²SCAN": 1.19, "HISS": 1.23, "r²SCAN": 1.06}, "phonon_energy_meV": {"HSE06": 36, "DD-r²SCAN": 35, "HISS": 35, "r²SCAN": 36}, "Huang_Rhys_factor": {"HSE06": 26.0, "DD-r²SCAN": 29.0, "HISS": 31.0, "r²SCAN": 25.0}}], "electron_capture": {"reaction": "Ge_Si–v_N(0) + e⁻ → Ge_Si–v_N(-1)", "centre": "neutral", "energy_released_eV": {"HSE06": 2.79, "DD-r²SCAN": 3.31, "HISS": 3.07, "r²SCAN": 2.56}, "barrier_rests_on_an_extended_curve_in": "DD-r²SCAN", "Marcus's_barrier_eV": {"HSE06": 0.7, "DD-r²SCAN": 0.97, "HISS": 0.69, "r²SCAN": 0.56}, "emitted_light_eV": {"HSE06": 1.71, "DD-r²SCAN": 2.12, "HISS": 1.83, "r²SCAN": 1.5}, "its_width_at_0_K_eV": {"HSE06": 0.55, "DD-r²SCAN": 0.57, "HISS": 0.57, "r²SCAN": 0.55}, "absorbed_light_that_frees_the_carrier_eV": {"HSE06": 3.84, "DD-r²SCAN": 4.47, "HISS": 4.29, "r²SCAN": 3.58}, "doubts_on_the_cross_section": "With the coupling at Ge_Si–v_N(0) instead, HSE06 gives 6.9e-23 cm².", "direct_multiphonon_cross_section_at_300_K_cm²": {"HSE06": 1.3e-21, "DD-r²SCAN": 7.5e-24, "HISS": 5.9e-22, "r²SCAN": 1.8e-20}, "its_range_among_the_hybrids_in_decades": 2.2, "in_HSE06": {"coupling_eV_per_u½Å": 0.0095, "coupling_taken_at": "Ge_Si–v_N(-1)", "Sommerfeld_factor_at_300_K": 1.0, "coefficient_at_300_K_cm³_per_s": 1.8e-14, "cross_section_cm²": {"150 K": 3.8e-22, "450 K": 5.7e-21}, "its_activation_energy_near_300_K_eV": 0.08}}, "hole_capture": {"reaction": "Ge_Si–v_N(-1) + h⁺ → Ge_Si–v_N(0)", "centre": "attractive", "energy_released_eV": {"HSE06": 2.98, "DD-r²SCAN": 3.64, "HISS": 3.56, "r²SCAN": 2.43}, "barrier_rests_on_an_extended_curve_in": "HSE06", "Marcus's_barrier_eV": {"HSE06": 0.86, "DD-r²SCAN": 1.29, "HISS": 1.1, "r²SCAN": 0.46}, "emitted_light_eV": {"HSE06": 1.92, "DD-r²SCAN": 2.48, "HISS": 2.33, "r²SCAN": 1.4}, "its_width_at_0_K_eV": {"HSE06": 0.55, "DD-r²SCAN": 0.56, "HISS": 0.57, "r²SCAN": 0.54}, "absorbed_light_that_frees_the_carrier_eV": {"HSE06": 4.05, "DD-r²SCAN": 4.83, "HISS": 4.79, "r²SCAN": 3.48}, "doubts_on_the_cross_section": "An attractive centre often captures much faster through its hydrogen-like states.", "direct_multiphonon_cross_section_at_300_K_cm²": {"HSE06": 7.9e-21, "DD-r²SCAN": 2.9e-24, "HISS": 4.7e-23, "r²SCAN": 6.2e-18}, "its_range_among_the_hybrids_in_decades": 3.4, "in_HSE06": {"coupling_eV_per_u½Å": 0.024, "coupling_taken_at": "Ge_Si–v_N(0)", "Sommerfeld_factor_at_300_K": 21.0, "coefficient_at_300_K_cm³_per_s": 9.1e-14, "cross_section_cm²": {"150 K": 3.2e-21, "450 K": 3.1e-20}, "its_activation_energy_near_300_K_eV": 0.07}}, "agreement_between_methods": {"the_level_lies": {"in the gap's upper half": "HSE06, DD-r²SCAN and HISS", "in the gap's lower half": "r²SCAN"}, "the_lower_barrier_on_the_curves_is": {"the electron's": "HSE06, DD-r²SCAN and HISS", "neither, within 0.05 eV or both too high": "r²SCAN"}, "the_electron's_capture_is": {"inverted": "HSE06, DD-r²SCAN, HISS and r²SCAN"}, "the_hole's_capture_is": {"inverted": "HSE06, DD-r²SCAN, HISS and r²SCAN"}, "range_of_λ_among_the_hybrids_as_percent_of_its_mean": 14}, "atoms_in_HSE06": {"orbital_that_takes_the_carrier": "By Löwdin's projections at x = 0.5 and one k-point, which can make like atoms differ, it has 23% on Si1 (mostly p), 21% on Si2 (mostly p), 14% on Ge1 (mostly p), 8% on N5 (mostly p) and 7% on N3 (mostly p), and 1% on the half of the atoms that is furthest from the defect.", "bonds_and_near_distances_that_change_most_Å_from_0_to_-1": ["Si1–Ge1 2.708 → 2.475", "N3–Ge1 1.953 → 2.171", "Si2–Ge1 2.627 → 2.416", "N2–Ge1 1.905 → 1.971", "N1–Ge1 1.905 → 1.970", "Si1–N4 1.743 → 1.792", "Si1–Si2 3.254 → 3.284"], "shortest_distances_between_a_vacancy's_neighbours_Å": ["Si–Ge 2.63 → 2.42 (3.00 in the perfect crystal)", "Si–Ge 2.71 → 2.47 (3.00 in the perfect crystal)", "Si–Si 3.25 → 3.28 (3.00 in the perfect crystal)"], "columns": "atom | place at x = 0, in Å from the defect's middle | move to x = 1, in Å | moments at x = 0 and 1, in μB | Bader charges likewise", "nearest_atoms": ["Ge1 | 0.60 0.22 0.00 | -0.19 -0.14 0.00 | 0.12 0.00 | 1.47 1.31", "Si1 | -2.01 0.94 0.00 | 0.10 0.01 0.00 | 0.26 0.00 | 2.49 2.30", "Si2 | -0.72 -2.05 0.00 | 0.07 -0.04 0.00 | 0.20 0.00 | 2.52 2.29", "N1 | 1.76 -0.07 -1.49 | -0.04 -0.01 0.02 | 0.01 0.00 | -2.17 -2.18", "N2 | 1.76 -0.07 1.48 | -0.04 -0.01 -0.02 | 0.01 0.00 | -2.17 -2.18", "N3 | 0.75 2.17 0.00 | 0.04 0.05 0.00 | 0.04 0.00 | -2.17 -2.24", "N4 | -3.34 -0.19 0.00 | 0.04 0.01 0.00 | 0.03 0.00 | -2.37 -2.37", "N5 | 0.81 -2.82 0.00 | 0.00 -0.17 0.00 | 0.08 0.00 | -2.39 -2.42"]}, "curves_in_HSE06": {"columns": "x | Q in u½Å | the cell's energy in eV above its own minimum, of Ge_Si–v_N(0) | of Ge_Si–v_N(-1). Brackets mark a point that the curve leaves out, as one charge's electrons are changing their state there or before it, and a dash one that wasn't obtained.", "points": ["-1.78 | -4.35 | 2.584 | –", "-1.28 | -3.14 | 1.385 | (4.009)", "-0.84 | -2.05 | 0.598 | 2.748", "-0.41 | -0.99 | 0.141 | 1.663", "0.00 | 0.00 | 0.000 | 0.867", "0.25 | 0.61 | 0.054 | 0.497", "0.50 | 1.22 | 0.214 | 0.225", "0.75 | 1.83 | 0.479 | 0.057", "1.00 | 2.45 | 0.850 | 0.000", "1.39 | 3.41 | 1.643 | 0.148", "1.79 | 4.37 | 2.689 | 0.609", "2.18 | 5.34 | (3.955) | 1.408", "2.60 | 6.35 | – | 2.606"]}, "repeats": {"HSE06_in_84_sites_at_one_k_point": {"level_above_valence_band_eV": 2.99, "distance_u½Å": 2.41, "relaxation_energies_eV": [1.08, 1.09], "barriers_eV": {"electron": 0.79, "hole": 1.11}, "sum_of_that_cell's_own_two_relaxation_energies_at_those_structures_eV": {"HSE06 in our DFT code": 1.656, "HSE06 in VASP 6.6.1, at 600 eV": 1.659}}}, "host_crystal": {"primitive_cell_Å": ["0.0000 0.0000 -2.9061", "3.8027 -6.5865 0.0000", "-7.6055 0.0000 0.0000"], "supercell_matrix": [[0, 2, 1], [0, 1, -1], [-4, -1, 0]], "nearest_image_Å": 13.2, "means_over_directions_in_r²SCAN": {"optical_permittivity": 4.02, "static_permittivity": 7.75, "mean_longitudinal_optical_phonon_meV": 130}, "masses_of_one_band_and_valley_in_HSE06": {"electron": {"density_of_states": 0.71, "harmonic_mean": 0.47}, "hole": {"density_of_states": 1.0, "harmonic_mean": 0.96}}}, "notes_on_the_results": {"notes_with_values_in_HSE06_unless_they_name_another_method": ["This Ge_Si–v_N(-1) lies 0.02 eV above the lowest that was found at that charge, which lies on site 2 of N's 2 kinds (3 Si at a mean 1.74 Å in the crystal). The level between the two charges' lowest states, which needs a change of site, is at 2.96 eV from the valence band's edge.", "When the lowest Ge_Si–v_N(-1) was given a hole, it relaxed to a state 0.20 eV above the lowest Ge_Si–v_N(0), which lies on site 1 of N's 2 kinds (3 Si at a mean 1.73 Å in the crystal)."]}, "run_times": ["HSE06 relaxation and search for lower electronic states in our DFT code, 4 runs (167 atoms): 16 to 29 s each on one H200.", "HSE06 in our DFT code: both charges' relaxations, the points of both curves, and the searches for lower electronic states, 2 runs (83 to 167 atoms): 67 to 120 s each on one H200.", "HSE06 relaxation of the perfect supercell, and band edges in the primitive cell, in our DFT code, 2 runs (84 to 168 atoms): 14 to 27 s each on one H200.", "HSE06 electron–phonon couplings with the band edges in our DFT code (167 atoms): 99 s on one H200.", "DD-r²SCAN in our DFT code: both charges' relaxations, the points of both curves, and the searches for lower electronic states (167 atoms): 199 s on one H200.", "DD-r²SCAN relaxation of the perfect supercell, and band edges in the primitive cell, in our DFT code (168 atoms): 17 s on one H200.", "HISS in our DFT code: both charges' relaxations, the points of both curves, and the searches for lower electronic states (167 atoms): 190 s on one H200.", "HISS relaxation of the perfect supercell, and band edges in the primitive cell, in our DFT code (168 atoms): 37 s on one H200.", "r²SCAN in our DFT code: both charges' relaxations, the points of both curves, and the searches for lower electronic states (167 atoms): 272 s on 32 vCPUs (AMD EPYC).", "r²SCAN relaxation of the perfect supercell, and band edges in the primitive cell, in our DFT code (168 atoms): 12 s on 32 vCPUs (AMD EPYC)."]}